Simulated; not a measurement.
{"reaction": "GeMe3(iPr) → GeMe3 + iPr", "what": "Loss of iPr from isopropyltrimethylgermane as a radical, in the gas", "ligands": {"Me": "methyl", "iPr": "isopropyl"}, "about": "Each species is calculated as one uncharged molecule in vacuum, in its lowest form found, whatever its form in a real solid, liquid or vapour. Molecules are chosen to fill series, and some have never been made.", "series": ["Loss of iPr from MMe3(iPr) as a radical, in the gas", "Loss of X from GeMe3X as a radical, in the gas", "Loss of iPr from Ge(iPr)Z3 as a radical, in the gas"], "method": {"program": "The DFT code, in Gaussian basis sets, with all electrons and scalar relativity (X2C).", "structures": "Shapes, conformers and spins were searched with the learned potential OrbMol-v2. The lowest few of each spin were then relaxed in PBE0-D3(BJ), which also gave the harmonic vibrations. That used x2c-TZVPPall on C and H, and the energies' basis on other atoms.", "energies": "Single points on those structures, each with a search for lower electronic states, in x2c-TZVPPall (quadruple zeta from K on) with added diffuse functions, and with no counterpoise correction. Open shells are unrestricted, and so is a singlet where that lowers it. Each species has the spin that is lowest in ωB97M-V, which is the main method. ωB97M(2) is a double hybrid.", "CCSD(T)": "On restricted Hartree–Fock orbitals, in x2c-TZVPPall, plus MP2's change on going to x2c-QZVPPall with added diffuse functions. Hf to Hg instead have cc-pwCVTZ-PP and cc-pwCVQZ-PP, with core potentials. The valence is correlated, with any shells just under it, and the rest is frozen. It isn't extrapolated to a complete basis.", "thermal_terms": "An ideal gas at 1 bar, of rigid rotors with PBE0-D3(BJ)'s unscaled harmonic vibrations. The entropy of modes under about 100 cm⁻¹ is damped by Grimme's formula. Only one conformer counts, so entropies and free energies of floppy molecules are rough. All the methods share these terms, and the spin–orbit shift.", "charges_and_bond_orders": "Intrinsic charges and spin populations come from the DFT code's own form of intrinsic atomic orbitals, and bond orders are Wiberg–Mayer indices in similar orbitals.", "spin_orbit_coupling": "Only degenerate radicals' first-order lowering is counted, from their PBE0 orbitals, or for a free atom from the DFT code's built-in PBE atom."}, "check_against_measurements": "On 36 measured main-group bond enthalpies (nearly all to H, halogens or alkyls, and none of them to Ga or In), ωB97M-V is off by a mean of 10 kJ/mol (3.1%), and passes the marks that were set beforehand. Its changes between like molecules are 18% off, and 40 of the 40 clear ones have the right sign. The other methods' mean errors are PBE0-D3(BJ) 4.7% on 39, r²SCAN-D4 5.4% on 39, ωB97M(2) 3.3%, CCSD(T) 3.3% on 38. Cases that the two ωB97M functionals were probably fitted to don't count for those.", "check_of_the_search": "Of 139 random reactions that were searched again, with 2.5 times the effort and other random starts, 0 of 263 species and 2 of 32 saddles came out over 4 kJ/mol lower. The largest fall in a barrier was 41 kJ/mol (13%). The reaction enthalpies moved by a mean of 0.1 kJ/mol (0.04%). That leaves out 1 whose repeat hadn't ended.", "products_less_reactants": {"enthalpy_at_298_K_kJ_per_mol": {"ωB97M-V": 306.9, "PBE0-D3(BJ)": 293.3, "r²SCAN-D4": 276.3, "ωB97M(2)": 317.0, "CCSD(T)": 316.8}, "agreement": "The 5 values agree on its sign. They span 41 kJ/mol, or 13% of ωB97M-V's.", "its_parts_kJ_per_mol": {"ωB97M-V electronic energy": 320.7, "spin–orbit shift": 0.0, "PBE0-D3(BJ) zero-point energy": -17.4, "heating to 298 K": 3.6}, "PBE0-D3(BJ)_entropy_at_298_K_J_per_mol_K": 192, "ωB97M-V_Gibbs_energy_at_1_bar_kJ_per_mol": {"298 K": 250, "500 K": 210, "700 K": 171}, "D3(BJ)_dispersion's_part_of_PBE0's_value_kJ_per_mol": 16.8}, "the_broken_bond_in_PBE0-D3(BJ)": {"ligand": "iPr", "distances_Å": {"Ge–C": 1.971}, "bond_order": 0.86, "relaxed_force_constant_N_per_m": 240, "ligand's_intrinsic_charge_e": -0.23, "ligand's_Bader_charge_e": -0.38, "electronic_energy_to_part_the_unrelaxed_fragments_kJ_per_mol": 342, "their_relaxation_afterwards_kJ_per_mol": {"the rest": 0, "the ligand": -35}}, "ceilings_on_the_rate": {"method": "A rough ceiling, as no path was searched: the equilibrium constant, times the rate at which the two products would rejoin if every collision of hard spheres 5 Å across did so, and at most kT/h. A barrier to rejoining, a change of spin or the need to line up makes the real rate lower, perhaps by powers of ten. It's the forward rate alone, in the high-pressure limit, so a small molecule at a reactor's pressure can be far slower, and a surface far faster. The rates aren't checked against measurements, and an error of 10 kJ/mol changes one 8-fold at 300 °C. The methods share their entropies, whose error can be tenfold too, and isn't in the spread.", "200 °C": {"log10_of_the_rate_per_s": {"ωB97M-V": -13.9, "PBE0-D3(BJ)": -12.4, "r²SCAN-D4": -10.6, "ωB97M(2)": -15.1, "CCSD(T)": -15.0}, "spread_across_methods_in_powers_of_ten": 4.5, "in_ωB97M-V": {"set_by": "the products' parting", "ΔH_kJ_per_mol": 306, "log10_of_the_prefactor_of_exp(−ΔH/RT)_per_s": 19.8}}, "300 °C": {"log10_of_the_rate_per_s": {"ωB97M-V": -8.1, "PBE0-D3(BJ)": -6.8, "r²SCAN-D4": -5.3, "ωB97M(2)": -9.0, "CCSD(T)": -9.0}, "spread_across_methods_in_powers_of_ten": 3.7, "in_ωB97M-V": {"set_by": "the products' parting", "ΔH_kJ_per_mol": 305, "log10_of_the_prefactor_of_exp(−ΔH/RT)_per_s": 19.8}}, "400 °C": {"log10_of_the_rate_per_s": {"ωB97M-V": -4.0, "PBE0-D3(BJ)": -2.9, "r²SCAN-D4": -1.6, "ωB97M(2)": -4.7, "CCSD(T)": -4.7}, "spread_across_methods_in_powers_of_ten": 3.2, "in_ωB97M-V": {"set_by": "the products' parting", "ΔH_kJ_per_mol": 304, "log10_of_the_prefactor_of_exp(−ΔH/RT)_per_s": 19.7}}}, "species": [{"species": "GeMe3(iPr)", "name": "isopropyltrimethylgermane", "formula": "C6H16Ge", "spin": "singlet", "starts_relaxed": {"by the learned potential": 24, "by DFT, until clearly higher": 1}, "in_PBE0-D3(BJ)": {"bonds_to_the_centre": [{"ligand": "Me", "count": 3, "distances_Å": {"Ge–C": 1.954}, "bond_order": 0.91, "relaxed_force_constant_N_per_m": 254, "ligand's_intrinsic_charge_e": -0.25}, {"ligand": "iPr", "count": 1, "distances_Å": {"Ge–C": 1.971}, "bond_order": 0.86, "relaxed_force_constant_N_per_m": 240, "ligand's_intrinsic_charge_e": -0.23}], "angles_degrees": {"C–Ge–C": [109, 110]}, "centre's_charge_e": {"intrinsic": 1.0, "Bader": 1.59}, "dipole_moment_D": 0.13, "highest_filled_level_eV": -7.28, "orbital_gap_eV": 7.02, "zero_point_energy_kJ_per_mol": 533.5, "entropy_at_298_K_J_per_mol_K": 449, "strongest_harmonic_infrared_bands_[cm⁻¹,km/mol]": [[604, 56], [835, 143], [3026, 97], [3088, 67], [3143, 66]], "atoms_Å": "Ge 0.000 0.000 0.000; C -1.468 1.286 -0.095; H -2.211 1.077 0.676; H -1.959 1.242 -1.068; H -1.094 2.299 0.055; C 0.912 0.194 1.717; H 0.232 -0.032 2.540; H 1.273 1.216 1.840; H 1.767 -0.480 1.780; C 1.265 0.356 -1.446; H 2.103 -0.341 -1.409; H 0.779 0.260 -2.418; H 1.659 1.369 -1.360; C 0.403 -2.865 -0.057; C -0.708 -1.831 -0.174; C -1.488 -2.000 -1.470; H 0.004 -3.882 -0.122; H 0.943 -2.784 0.889; H 1.133 -2.754 -0.864; H -1.397 -1.960 0.669; H -1.905 -3.009 -1.551; H -2.318 -1.294 -1.545; H -0.844 -1.847 -2.341"}}, {"species": "GeMe3", "name": "trimethylgermanium", "formula": "C3H9Ge", "spin": "doublet", "⟨S²⟩_in_ωB97M-V": 0.751, "starts_relaxed": {"by the learned potential": 16, "by DFT, until clearly higher": 1}, "in_PBE0-D3(BJ)": {"bonds_to_the_centre": [{"ligand": "Me", "count": 3, "distances_Å": {"Ge–C": 1.962}, "bond_order": 0.94, "relaxed_force_constant_N_per_m": 238, "ligand's_intrinsic_charge_e": -0.24}], "angles_degrees": {"C–Ge–C": [110]}, "centre's_charge_e": {"intrinsic": 0.71, "Bader": 1.12}, "centre's_intrinsic_spin_population": 0.85, "dipole_moment_D": 0.63, "highest_filled_level_eV": -5.24, "orbital_gap_eV": 3.33, "zero_point_energy_kJ_per_mol": 285.1, "entropy_at_298_K_J_per_mol_K": 354, "strongest_harmonic_infrared_bands_[cm⁻¹,km/mol]": [[592, 64], [840, 120], [3043, 33], [3132, 24], [3158, 20]], "atoms_Å": "Ge 0.000 0.000 0.000; C 1.305 0.403 -1.408; H 0.815 0.469 -2.379; H 1.784 1.363 -1.193; H 2.074 -0.368 -1.454; C -1.364 1.409 0.058; H -0.885 2.368 0.274; H -2.096 1.201 0.838; H -1.881 1.484 -0.898; C 0.912 -0.106 1.733; H 1.391 0.853 1.950; H 1.676 -0.882 1.718; H 0.201 -0.328 2.529"}}, {"species": "iPr", "name": "isopropyl radical", "formula": "C3H7", "smiles": "C[CH]C", "spin": "doublet", "⟨S²⟩_in_ωB97M-V": 0.754}], "run_times": ["search over shapes, conformers and spins, with the learned potential OrbMol-v2, 3 runs (10 to 23 atoms): 12 to 111 s each on 4 vCPUs (AMD EPYC, Intel Xeon).", "PBE0-D3(BJ) relaxations and vibrations, in the DFT code (23 atoms): 130 s on 8 vCPUs (AMD EPYC).", "single points in four functionals, with PBE0's charges and bond orders, in the DFT code (23 atoms): 127 s on 8 vCPUs (AMD EPYC).", "PBE0-D3(BJ) relaxations and vibrations, in the DFT code, 2 runs (10 to 13 atoms): 15 to 67 s each on 4 vCPUs (AMD EPYC).", "single points in four functionals, with PBE0's charges and bond orders, in the DFT code, 2 runs (10 to 13 atoms): 28 to 63 s each on 4 vCPUs (AMD EPYC).", "CCSD(T) in a triple-zeta basis, and MP2 in a quadruple-zeta one, in the DFT code (23 atoms): 269 s on 32 vCPUs (AMD EPYC).", "CCSD(T) in a triple-zeta basis, and MP2 in a quadruple-zeta one, in the DFT code (13 atoms): 96 s on 16 vCPUs (AMD EPYC).", "CCSD(T) in a triple-zeta basis, and MP2 in a quadruple-zeta one, in the DFT code (10 atoms): 24 s on 8 vCPUs (AMD EPYC).", "PBE0-D3(BJ) single points of the two unrelaxed fragments, in the DFT code (13 atoms): 8 s on 8 vCPUs (Intel Xeon)."]}